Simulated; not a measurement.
{"formula": "DyPSeS3", "space_group": "P-1", "property": "band gap", "method": {"name": "HSE06, without phonons or spin–orbit coupling", "program": "our DFT code", "known_error": "In our tests on six semiconductors with 4f electrons in the core, HSE06's gap was narrower than the measured one, mostly an edge of absorption, by 0.35 eV on average and by up to 0.6."}, "notes": ["HSE06's band edges were sought on its k-mesh, at points where the ground state's bands lie at or near their edges, and where its own levels pointed to a narrower gap. So a place that symmetry doesn't fix is usually taken from those bands, and is only rough.", "Real 4f levels can lie within the gap, and absorb light below it.", "Coordinates of k are in the reciprocal axes of the conventional cell.", "The remaining notes are on the crystal's structure and ground state.", "Dy is calculated as trivalent, with its 4f electrons held in the core, so their moment and levels are left out. Its PAW file is pslibrary's, regenerated with an added f projector that was set by agreement with VASP."], "values": {"band_gap_eV": 2.67, "gap_type": "indirect", "valence_top_at": "zone-boundary point k = (0.5, 0, 0)", "conduction_bottom_at": "near k = (0.11, 0.02, 0.3)", "least_direct_gap_eV": 2.92, "least_direct_gap_at": "near k = (−0.37, 0.01, 0.18)"}, "structure": {"cell": {"a": 6.445, "b": 6.676, "c": 6.895, "alpha": 85.75, "beta": 87.97, "gamma": 82.94}, "sites": [["Dy", "2i", 0.2099, 0.2005, 0.0648], ["P", "2i", 0.305, 0.7676, 0.7965], ["Se", "2i", 0.1131, 0.5225, 0.7507], ["S", "2i", 0.0916, 0.0202, 0.7403], ["S", "2i", 0.3838, 0.7725, 0.0845], ["S", "2i", 0.4387, 0.2488, 0.3764]], "relaxed_in": "r²SCAN+rVV10", "starting_structure": "a calculated one from the Open Quantum Materials Database"}, "ground_state": {"method": "r²SCAN+rVV10", "program": "our DFT code", "energy_above_hull_meV_per_atom": 14, "band_gap_eV": 2.04, "magnetic_order_without_4f_moments": "none"}, "run_times": {"this_property": ["Our DFT code, HSE06 single point with band energies (12 atoms, 36 k-points, bands at 7 k-points): 3.0 min on 16 vCPUs (Intel Xeon)."]}}